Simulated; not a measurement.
{"formula": "Rb2KGaBi2", "space_group": "Ibam", "property": "relaxed structure and formation energy", "method": {"name": "r²SCAN+rVV10", "program": "dft"}, "notes": ["The values with spin–orbit coupling rest on a further run, with no atom moved. All the others leave it out.", "The hull is built from a list of measured and predicted phases of these elements, in the same method. Most of those were relaxed by a learned potential and then loosely by DFT, which in a few left the potential's cell as it was.", "Without spin–orbit coupling, which lowers free atoms of Tl, Pb, Bi and Po, the cohesive energy is too high.", "The formation energy is relative to bcc Rb, bcc K, α-Ga and rhombohedral Bi.", "Our list of phases has no other structure of this formula, so none was compared.", "Its two gaps alone don't show whether spin–orbit coupling has inverted the bands.", "Without spin–orbit coupling, the gap in r²SCAN+rVV10 of a compound of Pb, Bi or Po can be far wider than the real one, as it is in PbTe and Bi₂Te₃.", "With spin–orbit coupling a gap in r²SCAN+rVV10 is usually too narrow, unless the bands are inverted, so it needn't be nearer the real one than the gap without."], "caution": "Some of these results are doubtful; see the notes after them.", "values": {"formation_energy_eV_per_atom": -0.444, "energy_above_hull_meV_per_atom": 15, "cohesive_energy_eV_per_atom": 2.23, "band_gap_eV": 0.45, "gap_is_direct": false, "least_direct_gap_eV": 0.52, "density_g_per_cm3": 4.75, "volume_Å3_per_atom": 40.66, "magnetic_order": "none", "formation_energy_with_spin_orbit_eV_per_atom": -0.44, "band_gap_with_spin_orbit_eV": 0.07, "least_direct_gap_with_spin_orbit_eV": 0.07, "dimensions_of_bonding": 3, "is_polar": false, "nearest_neighbours_Å": {"Ga–Bi": 2.84, "K–Bi": 3.52, "Rb–Bi": 3.6}, "neighbours": {"Rb": "5 Bi at 3.60 to 4.12 Å, 2 Ga at 3.73 Å, 2 K at 3.99 Å and 2 Rb at 4.54 Å", "K": "4 Bi at 3.52 Å, 2 K at 3.74 Å and 4 Rb at 3.99 Å", "Ga": "4 Bi at 2.84 Å, 4 Rb at 3.73 Å and 2 Ga at 3.74 Å", "Bi": "2 Ga at 2.84 Å (82° apart), 2 K at 3.52 Å and 4 Rb (1 at 3.60, 1 at 3.80 and 2 at 3.94 Å) [1 more Rb at 4.12 Å]"}, "lowest_mixture_of_other_formulas": [{"formula": "Rb2GaBi2", "space_group": "Pnma", "share_of_atoms": 0.432, "formation_energy_eV_per_atom": -0.439, "structure_is_by_analogy": true}, {"formula": "K6GaBi3", "space_group": "P2_1/m", "share_of_atoms": 0.268, "formation_energy_eV_per_atom": -0.49, "structure_is_by_analogy": true}, {"formula": "Rb6GaBi3", "space_group": "P2_1/m", "share_of_atoms": 0.268, "formation_energy_eV_per_atom": -0.49, "structure_is_by_analogy": true}, {"formula": "K3Ga13", "space_group": "Cmcm", "share_of_atoms": 0.033, "formation_energy_eV_per_atom": -0.21, "structure_is_from": "the Materials Project"}], "energy_above_that_mixture_meV_per_atom": 15}, "structure": {"cell": {"a": 8.327, "b": 15.658, "c": 7.484}, "sites": [["Rb", "8j", 0.2203, 0.3308, 0], ["K", "4a", 0, 0, 0.25], ["Ga", "4b", 0.5, 0, 0.25], ["Bi", "8j", 0.1879, 0.593, 0]], "relaxed_in": "r²SCAN+rVV10", "before_relaxation": {"source": "a calculated one from the Alexandria database", "space_group": "Ibam", "cell": {"a": 8.842, "b": 15.696, "c": 7.662}, "sites": [["Rb", "8j", 0.1952, 0.3267, 0], ["K", "4a", 0, 0, 0.25], ["Ga", "4b", 0.5, 0, 0.25], ["Bi", "8j", 0.1888, 0.5876, 0]]}}, "notes_on_the_results": {"notes": ["DFT reaches this structure both by itself and after a learned potential has taken the relaxation's first steps. No distortion of lower symmetry was looked for, except any that an order of spins or orbitals brings, so the crystal may be unstable against one.", "With a gap as narrow as this crystal's, r²SCAN+rVV10 can put the wrong valley lowest, as it does in Ge.", "No moments survive from a start with parallel spins.", "The band gap is indirect, from a point near k = (0, 0, 0.31) to Γ. At their nearest, the two edges' k-points lie 0.26 Å⁻¹ apart. The least direct gap lies at Γ. Here k is in the reciprocal axes of the conventional cell."], "on_the_method": {"known_error": "On compounds with a large volume per atom in our tests, it missed measured formation enthalpies by 0.06 eV per atom and volumes by 1.7% on average. Its competing phases and elements may have used any of our builds. Put on one zero, their energies agreed within 0.13 meV per atom in nine of ten, but about one magnetic run in fifty ended in another state."}}, "run_times": {"relaxation_and_ground_state": ["The learned potential PET-MAD, first guess at the structure, which DFT may not use (12 atoms): 10 s on 4 vCPUs (AMD EPYC).", "r²SCAN+rVV10 single point, 3 runs (12 atoms): from 19 s (32 k-points) to 49 s (3×3×3 k-mesh, spin-polarised) on 4 vCPUs (Intel Xeon), summing to 1.9 min.", "r²SCAN+rVV10 relaxation, 3 runs (12 atoms): from 12 s (75 k-points, 2 steps) to 17 s (48 k-points, 6 steps) on 16 vCPUs (Intel Xeon), summing to 42 s.", "r²SCAN+rVV10 single point with band energies, 2 runs (12 atoms, 48 k-points): 8 s (bands at 18 k-points) and 32 s (bands at 63 k-points) on 16 vCPUs (Intel Xeon).", "r²SCAN+rVV10+SOC single point with band energies, 2 runs (12 atoms, 32 k-points): 27 s (with a search for the band edges over many further k-points) and 30 s (bands at 12 k-points) on 16 vCPUs.", "Together these used 45 vCPU-minutes."]}}